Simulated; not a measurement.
{"fragment": "CH3CHC", "formula": "C3H4", "face": "D0₂₃-ZrAl₃(110)", "about": "Part of a network of reactions for the thermal atomic layer deposition of ZrAl3 on itself. The slab was cut from the crystal at rev-vdW-DF2's lattice (a = 4.007, c = 17.296 Å), and is 8.6 Å thick, with its lowest 57% of atoms held and Al outermost. In rev-vdW-DF2 it had the lowest surface energy of 26 endings of 5 low-index faces that aren't polar, each in its smallest cell, at chemical potentials midway between those of the film's equilibria with its two neighbouring solids. In rev-vdW-DF2's tests of this slab with Cl, CO and an adatom, a finer k-mesh than the energies' moved an energy of adsorption by up to 0.03 eV (1.9%), a wider cell (where the site was the same) by 0.01 eV (0.7%), and more held layers by 0.05 eV (3.6%), where the percentages are of those energies' mean size. The film is taken to be this form of the crystal, though it may grow in another, or be amorphous.", "method": "Plane-wave PAW DFT. rev-vdW-DF2 made the structures and vibrations, from starts that learned potentials proposed, and r²SCAN+rVV10, optB88-vdW and RPBE are single points on those structures. optB88-vdW is close kin to rev-vdW-DF2, so their agreement shows little, and RPBE has no dispersion, so it binds large fragments too weakly. A star marks what is adsorbed. Each fragment is alone in its cell on a clean face, where a film that grows is crowded and rough. Energies are electronic, with no zero-point energy unless they say so. The slab is Al66Zr18, with its lowest 48 atoms held, in a cell of 1.47 nm² by 25 Å, with a dipole correction. Its k-mesh is 2×2 shifted for structures and 3×3 shifted for energies, which are extrapolated from a Gaussian smearing of 0.2 eV. Each energy had a search for lower electronic states. rev-vdW-DF2's also tested for a magnet, and the other methods have spin only where it found one. Free molecules and solids were relaxed in rev-vdW-DF2 too, in cells and meshes of their own, and each method has one cutoff for them and the slab. Atoms count as bonded within 1.22 times the sum of their covalent radii plus 0.1 Å, and hollows of different stacking aren't told apart. Wavenumbers are with the slab held still, so by the reduced mass the stretch of a bond to one of its atoms is too low, by up to about half where that atom is much the lighter.", "search": "The learned potential PET-MAD relaxed 112 starts, which were made by docking it at random sites. It then tried 64 changes to the lowest. Another learned potential relaxed 144 more starts. DFT relaxed 4 of the proposed structures.", "known_errors": ["Against 9 binding energies of H, O and small molecules on Ru, Rh and Ir, derived from measurements, the mean absolute error was 0.33 eV (29% of the mean size) in rev-vdW-DF2, 0.49 (43%) in r²SCAN+rVV10, 0.33 (29%) in optB88-vdW and 0.29 (25%) in RPBE. In rev-vdW-DF2, all of them were too strong. RPBE's error is mostly that of NH₃ and two alkanes, which it binds too weakly or not at all. In rev-vdW-DF2, 7 differences between them of over 0.2 eV (0.61 on average) were 25% off, and 100% had the right sign. So rev-vdW-DF2 missed our pass mark (0.2 eV and 25%, with differences under 50% off and 85% right in sign). Trends between faces are barely tested. No measured case had a halogen, a precursor or a large ligand, or was on Mo or a compound.", "A random 75 early fragments were searched again, about three times as hard and from another seed. In rev-vdW-DF2 that found a state over 0.1 eV lower (3% of a mean formation energy) in 6 of them, by at most 0.8 eV. The larger ones among them had had about 50 to 65 starts on PET-MAD, where later ones have 112."], "formation_energy_eV": {"reaction": "3 CH4(g) → CH3CHC* + 4 H2(g)", "rev-vdW-DF2": 2.79, "r²SCAN+rVV10": 3.2, "optB88-vdW": 2.72, "RPBE": 3.76, "range": "1.04 eV, 33% of their mean size (0.48 eV without RPBE)", "signs": "agree"}, "in_rev-vdW-DF2": {"bonded": "C to 2 Al and 1 Zr; C to 1 Zr", "bonds_to_the_slab_Å": {"C1–Al(s)": [1.96, 1.97], "C1–Zr(s)": [2.49], "C2–Zr(s)": [2.89]}, "own_bonds_Å": {"C1–C2": 1.39, "C2–H3": 1.11, "C2–C4": 1.51, "C4–H5": 1.1, "C4–H6": 1.11, "C4–H7": 1.1}, "bader_charge_e": -1.68, "bader_charges_e": {"C1": -1.55, "C2": -0.12, "H3": -0.01, "C4": 0.01, "H5": -0.0, "H6": 0.02, "H7": -0.01}, "work_function_eV": {"clean": 4.21, "with_it": 4.08}, "d_band_centre_of_the_bonded_atoms_when_clean_eV": 1.24, "largest_move_of_a_slab_atom_Å": 0.24, "wavenumbers_cm-1": "98 107 222 240 264 384 424 627 779 896 986 1056 1256 1340 1398 1408 1442 2891 2898 2948 2984", "poses_and_their_eV_above_it_on_the_structures_mesh": [["C to 2 Al and 1 Zr; C to 1 Zr", 0.0], ["C to 2 Al and 1 Zr", 0.18], ["C to 2 Al and 1 Zr; C to 1 Al", 0.23], ["C to 2 Al", 0.28]], "structure_Å": "C1 0.00 0.00 0.61; C2 -0.74 0.80 1.47; H3 -0.33 1.78 1.77; C4 -1.81 0.30 2.40; H5 -2.35 -0.57 1.99; H6 -1.33 -0.03 3.34; H7 -2.54 1.07 2.68; Zr(s) -1.05 1.03 -1.39; Al(s) 1.69 0.56 -0.22; Al(s) -0.52 -1.72 -0.17"}, "run_times": ["a search for a fragment's poses with the learned potential PET-MAD (91 atoms): 638 s on 16 vCPUs (Intel Xeon).", "relaxations with a learned potential, and not DFT (91 atoms): 23 s on one shared H100.", "rev-vdW-DF2 relaxation of a slab, 5 runs (84 to 91 atoms): 34 to 132 s each on 16 vCPUs (AMD EPYC, Intel Xeon).", "rev-vdW-DF2 single point on a slab, with a search for lower electronic states, 3 runs (84 to 91 atoms): 63 to 332 s each on 16 vCPUs (AMD EPYC, Intel Xeon).", "r²SCAN+rVV10 single point on a slab, with a search for lower electronic states, 2 runs (84 to 91 atoms): 99 to 268 s each on 16 vCPUs (AMD EPYC, Intel Xeon).", "optB88-vdW single point on a slab, with a search for lower electronic states, 2 runs (84 to 91 atoms): 56 to 96 s each on 16 vCPUs (AMD EPYC, Intel Xeon).", "RPBE single point on a slab, with a search for lower electronic states, 2 runs (84 to 91 atoms): 31 to 73 s each on 16 vCPUs (AMD EPYC, Intel Xeon).", "rev-vdW-DF2 force constants of an adsorbate by finite differences in the DFT code, 2 runs (91 atoms): 526 to 594 s each on 16 vCPUs (Intel Xeon)."]}